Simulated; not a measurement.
{"formula": "LaTaS4", "space_group": "I4_1/amd", "property": "effective masses", "method": {"name": "r²SCAN+rVV10 without spin–orbit coupling or phonons, as the bare bands' conductivity masses, averaged over each edge's carriers at 300 K", "program": "The DFT code and BoltzTraP2 26.3.1", "known_error": "In our tests against HSE06 with spin–orbit coupling, r²SCAN's mean masses were 8% off for the electrons of 12 semiconductors and 13% off for the holes of nine, which were mostly too light."}, "notes": ["A carrier's mass is the harmonic mean over directions.", "The distance to the next band is the least at one k-point, among the states within 0.1 eV of the edge.", "Coordinates of k are in the reciprocal axes of the conventional cell.", "The remaining notes are on the crystal's structure and ground state.", "The gap in r²SCAN+rVV10 is typically 20 to 30% too narrow, by our tests."], "structure": {"origin_choice": 2, "cell": {"a": 9.308, "c": 7.774}, "sites": [["La", "4a", 0, 0.75, 0.125], ["Ta", "4b", 0, 0.25, 0.375], ["S", "16h", 0, 0.0616, 0.1924]], "relaxed_in": "r²SCAN+rVV10", "starting_structure": "a calculated one from the Alexandria database"}, "values": {"electron_mass_mₑ": 0.72, "electron_masses_by_direction_mₑ": {"in the ab plane": 1.1, "along c": 0.44}, "electron_density_of_states_mass_mₑ": 0.76, "effective_density_of_conduction_states_at_300_K_per_cm3": 1.7e+19, "conduction_bottom_at": "Γ", "distance_to_the_next_conduction_band_eV": 0.64, "hole_mass_mₑ": 1.6, "hole_masses_by_direction_mₑ": {"in the ab plane": 1.7, "along c": 1.4}, "hole_density_of_states_mass_mₑ": 2.5, "effective_density_of_valence_states_at_300_K_per_cm3": 9.8e+19, "valence_top_at": "near k = (0, 0, 0.34)", "distance_to_the_next_valence_band_eV": 0.24}, "ground_state": {"method": "r²SCAN+rVV10", "program": "dft", "energy_above_hull_meV_per_atom": 68, "magnetic_order": "none"}, "run_times": {"this_property": ["r²SCAN+rVV10 single point with band energies, 2 runs (12 atoms, 3×3×3 k-mesh): 6 s (bands at 1 k-point) and 12 s (bands at 27 k-points) on 4 vCPUs (AMD EPYC).", "r²SCAN+rVV10 single point with band energies, 4 runs (12 atoms, 3×3×3 k-mesh): from 13 s (bands at 210 k-points) to 17 s (bands at 320 k-points) on 16 vCPUs (AMD EPYC), summing to 61 s.", "BoltzTraP2, band interpolation and Boltzmann transport (12 atoms, 4 bands, 337 irreducible k-points): 3 s on 4 vCPUs (AMD EPYC).", "Together these used 18 vCPU-minutes."]}}